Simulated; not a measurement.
{"formula": "Mg5Ag4Al", "space_group": "P4/mmm", "property": "plasma frequency and Fermi velocity", "method": {"name": "r²SCAN", "program": "The DFT code and BoltzTraP2 26.3.1", "known_error": "In our tests on 28 metals, its plasma frequencies missed the measured ones by 13% in the median and were mostly too high, most of all in the magnets Fe and FeSn, at 1.7 and 2.6 times the measured."}, "notes": ["BoltzTraP2 interpolated the bands from 1890 irreducible k-points. The sums over the Fermi surface are at 300 K, without spin–orbit coupling. The plasma frequency is Drude's, unscreened. All electrons are taken to have one mean free path λ, which isn't calculated. Correlations that make electrons heavier are left out."], "structure": {"cell": {"a": 3.319, "c": 16.545}, "sites": [["Mg", "1a", 0, 0, 0], ["Mg", "2g", 0, 0, 0.1978], ["Mg", "2g", 0, 0, 0.3939], ["Ag", "2h", 0.5, 0.5, 0.0991], ["Ag", "2h", 0.5, 0.5, 0.298], ["Al", "1d", 0.5, 0.5, 0.5]], "relaxed_in": "r²SCAN", "starting_structure": "a calculated one from the Alexandria database"}, "values": {"plasma_frequency_eV": 7.24, "rms_fermi_velocity_1e5_m_per_s": 11.4, "resistivity_times_mean_free_path_1e-16_ohm_m2": 11.2, "lowest_plasma_frequency_eV": 7.04, "highest_plasma_frequency_eV": 7.34, "resistivity_times_mean_free_path_along_best_axis_1e-16_ohm_m2": 10.8, "resistivity_times_mean_free_path_along_worst_axis_1e-16_ohm_m2": 12.1}, "ground_state": {"method": "r²SCAN", "program": "dft", "energy_above_hull_meV_per_atom": 33, "magnetic_order": "none"}, "notes_on_the_results": {"notes": ["The plasma frequency is 7.34 eV in the ab plane and 7.04 along c, with a root mean square of 7.24. On their own k-mesh, these sums have 0.28 states per eV and atom at the Fermi level.", "The resistivity times λ is 10.8 × 10⁻¹⁶ Ω m² in the ab plane and 12.1 along c, with a harmonic mean of 11.2."]}, "run_times": {"this_property": ["r²SCAN single point with band energies (10 atoms, 288 k-points, bands at 56 k-points): 14 s on 4 vCPUs (AMD EPYC).", "r²SCAN single point with band energies, 9 runs (10 atoms, 288 k-points): from 7 s (bands at 128 k-points) to 23 s (bands at 945 k-points) on 16 vCPUs (AMD EPYC), summing to 2.4 min.", "BoltzTraP2, band interpolation and Boltzmann transport, 5 runs (10 atoms, 6 bands): from 12 s (304 irreducible k-points) to 42 s (1,890 irreducible k-points) on 4 vCPUs (AMD EPYC), summing to 1.7 min.", "Together these used 46 vCPU-minutes."]}}